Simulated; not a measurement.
{"formula": "NaNO2", "space_group": "Imm2", "property": "electronic permittivity and Born charges", "method": {"name": "HSE06 perturbation theory, with the ions held, on the structure from r²SCAN", "program": "dft", "known_error": "In our tests of HSE06 on 19 crystals without moments, the electronic permittivity was typically 2% from the measured one, and at worst 35% too low."}, "notes": ["The indices and the reflectance, at normal incidence, hold well below the gap and above the vibrations, and the polarisability is by Clausius and Mossotti's relation. A single permittivity is a mean over directions, and the single index and the reflectance follow from the mean electronic permittivity. The principal indices are listed lowest first, and the birefringence is their spread.", "Tensors have x along a and y in the plane of a and b, and a Born tensor is that of the atom at its site's listed position, with a row for each direction of the field.", "The structure's stability wasn't tested in HSE06.", "The remaining notes are on the crystal's structure and ground state.", "The gap in r²SCAN is typically 20 to 30% too narrow, by our tests."], "structure": {"cell": {"a": 3.489, "b": 5.388, "c": 5.515}, "sites": [["Na", "2a", 0, 0, 0], ["N", "2a", 0, 0, 0.464], ["O", "4d", 0, 0.196, 0.5876]], "relaxed_in": "r²SCAN", "starting_structure": "a measured one from the Crystallography Open Database"}, "values": {"electronic_permittivity": 2.13, "refractive_index": 1.46, "principal_refractive_indices": [1.335, 1.412, 1.613], "birefringence": 0.278, "reflectance_below_the_gap": 0.035, "electronic_polarisability_Å3_per_formula_unit": 3.38, "electronic_permittivity_tensor": [[1.78, 0, 0], [0, 2.6, 0], [0, 0, 1.99]], "born_charges_e": [{"site": "Na", "mean": 1.11, "tensor": [[1.03, 0, 0], [0, 1.23, 0], [0, 0, 1.08]]}, {"site": "N", "mean": 0.94, "tensor": [[-0.1, 0, 0], [0, 2.68, 0], [0, 0, 0.24]]}, {"site": "O", "mean": -1.03, "tensor": [[-0.47, 0, 0], [0, -1.95, -0.91], [0, 0, -0.66]]}]}, "measured": ["The measured refractive index is 1.345, for light polarised along a, at room temperature, by minimum deviation, on a single crystal (Hirotsu et al., Journal of the Physical Society of Japan, 1968). In this crystal's measurements, a, b and c should be those of about 3.50, 5.38 and 5.52 Å. They haven't been renamed to suit the calculated cell, which may name its axes otherwise, as may the papers.", "The measured refractive index is 1.655, for light polarised along b, at room temperature, by minimum deviation, on a single crystal (Hirotsu et al., Journal of the Physical Society of Japan, 1968). In this crystal's measurements, a, b and c should be those of about 3.50, 5.38 and 5.52 Å. They haven't been renamed to suit the calculated cell, which may name its axes otherwise, as may the papers.", "The measured refractive index is 1.413, for light polarised along c, at room temperature, by minimum deviation, on a single crystal (Hirotsu et al., Journal of the Physical Society of Japan, 1968). In this crystal's measurements, a, b and c should be those of about 3.50, 5.38 and 5.52 Å. They haven't been renamed to suit the calculated cell, which may name its axes otherwise, as may the papers.", "An index that is measured with visible or near-infrared light lies above its long-wavelength limit, and the more so the nearer the light is to the gap.", "Measured: refractive index 1.6319 (orthorhombic, at 1064 nm, greatest principal value).", "Measured: refractive index 1.4626 (single crystal, at 6000 nm, greatest principal value).", "Measured: refractive index 1.344 (single crystal, least principal value, typical value)."], "ground_state": {"method": "r²SCAN", "program": "dft", "energy_above_hull_meV_per_atom": 29, "magnetic_order": "none"}, "run_times": {"this_property": ["HSE06 single point (4 atoms, 45 k-points): 5 s on 16 vCPUs (AMD EPYC).", "HSE06 DFPT permittivity and Born charges with their ground state (4 atoms, 45 k-points, further k-points of its own for the field's response): 10 s on 16 vCPUs (AMD EPYC).", "Together these used 4.0 vCPU-minutes."]}}